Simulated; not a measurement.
{"formula": "Ba3OTe2", "space_group": "Pnma", "property": "Bader charges", "method": {"name": "r²SCAN+rVV10, with Bader's analysis of the density", "program": "our DFT code", "known_error": "In our tests on over 100 crystals, our DFT code's and VASP's mean charges of an element differed by 0.01 e in the median, and by about 0.3 e at most, in perchlorates, where our DFT code's match a calculation with all the electrons."}, "notes": ["Sites are numbered by element in the order of the structure's list, and are given only where an element's atoms differ by 0.05 e or more.", "A Bader charge is not an oxidation state: in a salt it's usually smaller, and in an alloy it also counts how the atoms share the space.", "Our own script averages the atoms' charges, and gives any maximum of the density on a bond between two like atoms of a non-metal or metalloid to those atoms.", "The values leave out spin–orbit coupling.", "The remaining notes are on the crystal's structure and ground state.", "The gap in r²SCAN+rVV10 is typically 20 to 30% too narrow, by our tests.", "With spin–orbit coupling a gap in r²SCAN+rVV10 is usually too narrow, so it needn't be nearer the real one than the gap without."], "caution": "The crystal's structure or ground state is in some doubt; see the notes after the results.", "structure": {"cell": {"a": 9.733, "b": 4.755, "c": 18.842}, "sites": [["Ba", "4c", 0.0188, 0.25, 0.1045], ["Ba", "4c", 0.1441, 0.25, 0.573], ["Ba", "4c", 0.3225, 0.25, 0.7631], ["O", "4c", 0.3669, 0.25, 0.6333], ["Te", "4c", 0.249, 0.25, 0.9523], ["Te", "4c", 0.4201, 0.25, 0.2118]], "relaxed_in": "r²SCAN+rVV10", "starting_structure": "a calculated one from the Alexandria database"}, "values": {"mean_charges_e": {"Ba": 1.42, "O": -1.44, "Te": -1.41}, "charges_of_unlike_sites_e": {"Ba1": 1.47, "Ba2": 1.39, "Ba3": 1.4}, "mean_basin_volumes_Å3": {"Ba": 29.3, "O": 19.1, "Te": 55.5}}, "ground_state": {"method": "r²SCAN+rVV10", "program": "our DFT code", "energy_above_hull_meV_per_atom": 47, "magnetic_order": "none"}, "notes_on_the_results": {"notes": ["The remaining notes are on the crystal's structure and ground state.", "The ground state's band edges weren't searched for again with spin–orbit coupling, so its gap with that may be too wide."]}, "run_times": {"this_property": ["Our DFT code, r²SCAN+rVV10 single point with Bader charges (24 atoms, 40 k-points): 39 s on 16 vCPUs (AMD EPYC)."]}}